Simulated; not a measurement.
{"formula": "Y6ZnAl", "space_group": "I4/mmm", "property": "altermagnetism and spin splitting", "method": {"name": "r²SCAN", "program": "dft", "known_error": "Its classing of a given order agreed with a second analysis for all 137 antiferromagnets in our tests, so it is as sure as the calculated order and structure."}, "notes": ["The remaining notes are on the crystal's structure and ground state.", "r²SCAN can give a metal moments that are too large, or that the real one lacks, and can choose the wrong order."], "caution": "The crystal's structure or ground state is in some doubt; see the notes after the results.", "structure": {"cell": {"a": 5.118, "c": 17.461}, "sites": [["Y", "4e", 0, 0, 0.2538], ["Y", "8g", 0, 0.5, 0.1022], ["Zn", "2a", 0, 0, 0], ["Al", "2b", 0, 0, 0.5]], "relaxed_in": "r²SCAN", "starting_structure": "a calculated one from the Alexandria database"}, "values": {"is_altermagnet": false, "largest_spin_moment_within_a_sphere_μB": 0.36}, "ground_state": {"method": "r²SCAN", "program": "dft", "energy_above_hull_meV_per_atom": 43, "magnetic_order": "antiferromagnetic"}, "notes_on_the_results": {"notes": ["In the calculated order, spins are opposed in half of the Y1–Y1 pairs at 3.62 Å and in all at 5.12 Å. An element's sites are numbered as they come in the structure. The real crystal's pattern can be another.", "It isn't an altermagnet, since a translation takes one spin's atoms to the other's, which makes the two spins' bands the same at every k-point. None of the orders that were searched is one.", "The remaining notes are on the crystal's structure and ground state.", "In its magnetic order, a distortion strains the crystal by up to 0.3%, which is averaged out in the structure that is given."]}}